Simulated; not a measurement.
{"formula": "Y5P4Te", "space_group": "Immm", "property": "plasma frequency and Fermi velocity", "method": {"name": "r²SCAN", "program": "The DFT code and BoltzTraP2 26.3.1", "known_error": "In our tests on 28 metals, its plasma frequencies missed the measured ones by 13% in the median and were mostly too high, most of all in the magnets Fe and FeSn, at 1.7 and 2.6 times the measured."}, "notes": ["BoltzTraP2 interpolated the bands from 410 irreducible k-points. The sums over the Fermi surface are at 300 K, without spin–orbit coupling. The plasma frequency is Drude's, unscreened. All electrons are taken to have one mean free path λ, which isn't calculated. Correlations that make electrons heavier are left out."], "values": {"plasma_frequency_eV": 3.2, "rms_fermi_velocity_1e5_m_per_s": 7.17, "resistivity_times_mean_free_path_1e-16_ohm_m2": 35.6, "lowest_plasma_frequency_eV": 2.51, "highest_plasma_frequency_eV": 3.61, "resistivity_times_mean_free_path_along_best_axis_1e-16_ohm_m2": 28.8, "resistivity_times_mean_free_path_along_worst_axis_1e-16_ohm_m2": 53.9}, "structure": {"cell": {"a": 4.06, "b": 5.8, "c": 20.495}, "sites": [["Y", "2a", 0, 0, 0], ["Y", "4i", 0, 0, 0.1984], ["Y", "4i", 0, 0, 0.3864], ["P", "4j", 0.5, 0, 0.0998], ["P", "4j", 0.5, 0, 0.2962], ["Te", "2d", 0.5, 0, 0.5]], "relaxed_in": "r²SCAN", "starting_structure": "a calculated one from the Alexandria database"}, "ground_state": {"method": "r²SCAN", "program": "dft", "energy_above_hull_meV_per_atom": 35, "magnetic_order": "none"}, "notes_on_the_results": {"notes": ["The plasma frequency is 3.61 eV along b, 3.36 along a and 2.51 along c, with a root mean square of 3.20. On their own k-mesh, these sums have 0.18 states per eV and atom at the Fermi level.", "The resistivity times λ is 28.8 × 10⁻¹⁶ Ω m² along b, 32.2 along a and 53.9 along c, with a harmonic mean of 35.6."]}, "run_times": {"this_property": ["r²SCAN single point with band energies, 5 runs (10 atoms, 240 k-points): from 9 s (bands at 65 k-points) to 16 s (bands at 320 k-points) on 16 vCPUs (AMD EPYC), summing to 64 s.", "BoltzTraP2, band interpolation and Boltzmann transport, 3 runs (10 atoms): from 4 s (3 bands, 410 irreducible k-points) to 5 s (4 bands, 176 irreducible k-points) on 4 vCPUs (AMD EPYC), summing to 14 s.", "Together these used 18 vCPU-minutes."]}}